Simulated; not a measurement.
{"formula": "LaPd8Au4", "space_group": "I4/mmm", "property": "Bader charges", "method": {"name": "r²SCAN, with Bader's analysis of the density", "program": "our DFT code", "known_error": "In our tests on over 100 crystals, our DFT code's and VASP's mean charges of an element differed by 0.01 e in the median, and by about 0.3 e at most, in perchlorates, where our DFT code's match a calculation with all the electrons."}, "notes": ["Sites are numbered by element in the order of the structure's list, and are given only where an element's atoms differ by 0.05 e or more.", "A Bader charge is not an oxidation state: in a salt it's usually smaller, and in an alloy it also counts how the atoms share the space.", "Our own script averages the atoms' charges, and gives any maximum of the density on a bond between two like atoms of a non-metal or metalloid to those atoms.", "Electrons between the atoms, as in an electride, count as an atom's unless the density has a maximum there.", "The values leave out spin–orbit coupling."], "structure": {"cell": {"a": 9.199, "c": 5.398}, "sites": [["La", "2a", 0, 0, 0], ["Pd", "8i", 0.351, 0, 0], ["Pd", "8j", 0.2827, 0.5, 0], ["Au", "8f", 0.25, 0.25, 0.25]], "relaxed_in": "r²SCAN", "starting_structure": "a calculated one from the Alexandria database"}, "values": {"mean_charges_e": {"La": 1.78, "Pd": -0.1, "Au": -0.25}, "charges_of_unlike_sites_e": {"Pd1": -0.05, "Pd2": -0.15}, "mean_basin_volumes_Å3": {"La": 20.9, "Pd": 17.1, "Au": 17.6}}, "ground_state": {"method": "r²SCAN", "program": "our DFT code", "energy_above_hull_meV_per_atom": 55, "magnetic_order": "none"}, "run_times": {"this_property": ["Our DFT code, r²SCAN single point with Bader charges (13 atoms, 384 k-points): 56 s on 4 vCPUs (Intel Xeon)."]}}